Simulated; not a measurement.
{"material": "monolayer ZrSe₂ on W(111)", "family": "contacts to monolayer semiconductors", "design": {"channel": "ZrSe2", "contact": "W", "face": "(111)"}, "system": "monolayer ZrSe₂ on W(111)", "channel": "ZrSe₂", "contact": "W", "contact_structure": "bcc", "contact_face": "(111)", "method": "One unstrained sheet on a slab of the contact, relaxed in r²SCAN+rVV10 by our DFT code, with 0.1 eV of Gaussian smearing, from a structure that the learned potential PET-MAD had chosen and relaxed. The free sheet's HSE06 band edges, with spin–orbit shifts from r²SCAN in VASP, are placed by the electrostatic potential at the sheet's innermost atoms. The values are the cells' weighted mean.", "check_against_measurements": {"summary": "Against published spectra of 18 monolayers on clean conductors (such as those of Bruix et al.), hole barriers were 0.20 eV off (root mean square, and 0.64 at worst), and the change from one channel to another 0.13 eV off, while three monolayer transistors' electron barriers (Xing et al. and Liu et al.) were 0.16 to 0.63 eV under the calculated ones. The change from one contact to another is much less sure: in those spectra it was 0.23 eV off, no better than predicting no change (0.20), and in devices, mostly of thicker flakes that were calculated as one sheet, it was 0.34 eV off against 0.42, a gain that rests on one laboratory's series, with only 5 of 14 large calculated changes measured at half their size or more. One more measured contact gave no result, as its relaxation didn't settle. A later comparison, with one spectrum each of MoSSe, WSSe, PtTe₂, phosphorene, arsenene and PbI₂ (such as that of Sakano et al.), was worse: their hole barriers were 0.38 eV off (0.73 for phosphorene), and a change of channel 0.41 eV, against 0.73 for predicting none. Beyond those, only the dichalcogenides of Mo and W, PtSe₂, InSe and GaSe were compared. The other properties, the metallic compounds and most of the other contacts weren't.", "properties": {"electron barrier": {"bar": "missed, with an error of 0.23 eV in a change of contact in spectra, against 0.20 for predicting no change, though it met the bar in devices and, over all the spectra, for a change of channel", "least_change_taken_as_resolved": "0.45 eV"}, "hole barrier": {"bar": "missed, with an error of 0.23 eV in a change of contact in spectra, against 0.20 for predicting no change, though it met the bar in devices and, over all the spectra, for a change of channel", "least_change_taken_as_resolved": "0.45 eV"}}, "failed": {"a barrier's change between two contacts, against spectra": "an error in a change of 0.23 eV, against a bar of 0.40 and 0.20 for predicting no change, though it beat that against devices"}}, "limits": "This is an ideal, clean and static contact to an undoped sheet, unlike a metal that is evaporated straight onto one. The free sheet's edges are moved rigidly, which leaves out the contact's screening of the gap and the mixing of their states. Barriers read from transistors can be far lower. Only pure Fe, Co and Ni have spin, and no charge density wave is looked for, though a contact's free top layer can relax into one. The sheet can shift one thin slab's work function by up to about 0.3 eV.", "caution": "Some of these results are doubtful; see the notes after them.", "definitions": "The electron barrier is the sheet's conduction edge less the Fermi level, and the hole barrier the Fermi level less its valence edge. The spacing is between the two facing planes of atoms. The work of separation parts the two without letting either relax.", "free_sheet": {"structure": "1T", "lattice_A": [3.792, 3.792], "ionisation_energy_eV": 6.015, "electron_affinity_eV": 4.972}, "values": {"electron_barrier_eV": 0.354, "hole_barrier_eV": 0.689, "work_function_of_slab_underside_eV": 4.202, "vacuum_level_change_on_adding_sheet_eV": 0.884, "rigid_work_of_separation_J_per_m2": 2.201, "spacing_between_outer_planes_A": 1.856}, "cells": [{"contact_thickness": "9 planes", "contact_strains": [-0.0205, -0.0205], "area_A2": 49.82, "weight": 0.5, "values": {"electron_barrier_eV": 0.398, "hole_barrier_eV": 0.644, "work_function_of_slab_underside_eV": 4.182, "vacuum_level_change_on_adding_sheet_eV": 0.945, "rigid_work_of_separation_J_per_m2": 2.258, "spacing_between_outer_planes_A": 1.836}, "largest_force_eV_per_A": 0.034, "structure_from_learned_potential": {"cell_A": [[7.585, 0.0, 0.0], [-3.792, 6.568, 0.0], [0.0, 0.0, 26.374]], "symbols": ["Zr", "Se", "Se", "Zr", "Se", "Se", "Zr", "Se", "Se", "Zr", "Se", "Se", "W", "W", "W", "W", "W", "W", "W", "W", "W", "W", "W", "W", "W", "W", "W", "W", "W", "W", "W", "W", "W", "W", "W", "W", "W", "W", "W"], "positions_A": [[3.841, 4.57, 17.638], [3.794, 6.56, 19.374], [5.765, 5.583, 15.821], [2.048, 7.515, 17.643], [1.928, 9.838, 19.103], [3.664, 8.77, 15.818], [7.584, 4.375, 17.602], [7.557, 6.548, 19.1], [9.532, 5.358, 15.819], [5.485, 7.613, 17.645], [5.684, 9.888, 19.107], [7.584, 8.75, 16.389], [-0.002, 0.002, 14.232], [3.794, 2.192, 13.983], [-0.0, 4.38, 14.2], [2.52, 4.396, 13.264], [2.518, -0.016, 13.265], [-1.244, 2.188, 13.263], [1.264, 2.19, 12.366], [-2.528, 4.379, 12.366], [5.056, 0.0, 12.366], [7.585, 0.0, 11.434], [3.792, 2.19, 11.434], [0.0, 4.379, 11.434], [2.528, 4.379, 10.49], [2.528, 0.0, 10.49], [-1.264, 2.19, 10.49], [1.264, 2.19, 9.555], [-2.528, 4.379, 9.555], [5.056, 0.0, 9.555], [7.585, 0.0, 8.592], [3.792, 2.19, 8.592], [0.0, 4.379, 8.592], [2.528, 4.379, 7.754], [2.528, 0.0, 7.754], [6.32, 2.19, 7.754], [1.264, 2.19, 7.0], [-2.528, 4.379, 7.0], [5.056, 0.0, 7.0]]}, "structure_after_dft": {"cell_A": [[7.585, 0.0, 0.0], [-3.792, 6.568, 0.0], [0.0, 0.0, 26.374]], "symbols": ["Zr", "Se", "Se", "Zr", "Se", "Se", "Zr", "Se", "Se", "Zr", "Se", "Se", "W", "W", "W", "W", "W", "W", "W", "W", "W", "W", "W", "W", "W", "W", "W", "W", "W", "W", "W", "W", "W", "W", "W", "W", "W", "W", "W"], "positions_A": [[3.833, 4.544, 17.658], [3.813, 6.558, 19.391], [5.76, 5.581, 15.813], [2.048, 7.539, 17.66], [1.944, 9.841, 19.108], [3.665, 8.759, 15.812], [7.594, 4.373, 17.561], [7.57, 6.536, 19.101], [9.551, 5.352, 15.813], [5.526, 7.61, 17.648], [5.685, 9.882, 19.108], [7.603, 8.749, 16.368], [0.0, 0.001, 14.172], [3.792, 2.19, 13.984], [0.0, 4.378, 14.192], [2.512, 4.403, 13.273], [2.515, -0.027, 13.274], [-1.235, 2.192, 13.272], [1.264, 2.19, 12.371], [-2.528, 4.379, 12.371], [5.056, 0.0, 12.371], [7.585, 0.0, 11.428], [3.792, 2.19, 11.428], [0.0, 4.379, 11.428], [2.528, 4.379, 10.47], [2.528, 0.0, 10.47], [-1.264, 2.19, 10.47], [1.264, 2.19, 9.574], [-2.528, 4.379, 9.574], [5.056, 0.0, 9.574], [7.585, 0.0, 8.531], [3.792, 2.19, 8.531], [0.0, 4.379, 8.531], [2.528, 4.379, 7.784], [2.528, 0.0, 7.784], [6.32, 2.19, 7.784], [1.264, 2.19, 7.031], [-2.528, 4.379, 7.031], [5.056, 0.0, 7.031]]}}, {"contact_thickness": "10 planes", "contact_strains": [-0.0205, -0.0205], "area_A2": 49.82, "weight": 0.5, "values": {"electron_barrier_eV": 0.31, "hole_barrier_eV": 0.733, "work_function_of_slab_underside_eV": 4.223, "vacuum_level_change_on_adding_sheet_eV": 0.823, "rigid_work_of_separation_J_per_m2": 2.144, "spacing_between_outer_planes_A": 1.876}, "largest_force_eV_per_A": 0.024, "structure_from_learned_potential": {"cell_A": [[7.585, 0.0, 0.0], [-3.792, 6.568, 0.0], [0.0, 0.0, 27.298]], "symbols": ["Zr", "Se", "Se", "Zr", "Se", "Se", "Zr", "Se", "Se", "Zr", "Se", "Se", "W", "W", "W", "W", "W", "W", "W", "W", "W", "W", "W", "W", "W", "W", "W", "W", "W", "W", "W", "W", "W", "W", "W", "W", "W", "W", "W", "W", "W", "W"], "positions_A": [[0.055, 2.389, 18.564], [0.016, 4.383, 20.298], [1.977, 3.393, 16.744], [-1.742, 5.33, 18.576], [-1.858, 7.654, 20.03], [-0.123, 6.581, 16.745], [3.8, 2.186, 18.527], [3.771, 4.358, 20.03], [5.741, 3.178, 16.744], [1.708, 5.426, 18.564], [1.902, 7.701, 20.031], [3.807, 6.572, 17.312], [-0.0, 0.002, 14.906], [3.793, 2.189, 15.119], [-0.002, 4.382, 15.15], [2.519, 4.364, 14.187], [2.547, -0.001, 14.185], [-1.272, 2.207, 14.186], [1.264, 2.19, 13.292], [-2.528, 4.379, 13.292], [5.056, 0.0, 13.292], [7.585, 0.0, 12.367], [3.792, 2.19, 12.367], [0.0, 4.379, 12.367], [2.528, 4.379, 11.42], [2.528, 0.0, 11.42], [-1.264, 2.19, 11.42], [1.264, 2.19, 10.489], [-2.528, 4.379, 10.489], [5.056, 0.0, 10.489], [7.585, 0.0, 9.55], [3.792, 2.19, 9.55], [0.0, 4.379, 9.55], [2.528, 4.379, 8.578], [2.528, 0.0, 8.578], [6.32, 2.19, 8.578], [1.264, 2.19, 7.75], [-2.528, 4.379, 7.75], [5.056, 0.0, 7.75], [7.585, 0.0, 7.0], [3.792, 2.19, 7.0], [0.0, 4.379, 7.0]]}, "structure_after_dft": {"cell_A": [[7.585, 0.0, 0.0], [-3.792, 6.568, 0.0], [0.0, 0.0, 27.298]], "symbols": ["Zr", "Se", "Se", "Zr", "Se", "Se", "Zr", "Se", "Se", "Zr", "Se", "Se", "W", "W", "W", "W", "W", "W", "W", "W", "W", "W", "W", "W", "W", "W", "W", "W", "W", "W", "W", "W", "W", "W", "W", "W", "W", "W", "W", "W", "W", "W"], "positions_A": [[0.03, 2.293, 18.626], [0.005, 4.383, 20.259], [1.944, 3.403, 16.773], [-1.82, 5.4, 18.624], [-1.846, 7.665, 20.087], [-0.12, 6.551, 16.773], [3.795, 2.192, 18.473], [3.772, 4.341, 20.087], [5.769, 3.186, 16.773], [1.8, 5.452, 18.624], [1.876, 7.707, 20.088], [3.798, 6.572, 17.26], [-0.0, 0.0, 14.864], [3.793, 2.19, 15.121], [-0.0, 4.38, 15.069], [2.516, 4.347, 14.177], [2.562, 0.006, 14.177], [-1.286, 2.216, 14.176], [1.264, 2.19, 13.306], [-2.528, 4.379, 13.306], [5.056, 0.0, 13.306], [7.585, 0.0, 12.326], [3.792, 2.19, 12.326], [0.0, 4.379, 12.326], [2.528, 4.379, 11.428], [2.528, 0.0, 11.428], [-1.264, 2.19, 11.428], [1.264, 2.19, 10.45], [-2.528, 4.379, 10.45], [5.056, 0.0, 10.45], [7.585, 0.0, 9.56], [3.792, 2.19, 9.56], [0.0, 4.379, 9.56], [2.528, 4.379, 8.502], [2.528, 0.0, 8.502], [6.32, 2.19, 8.502], [1.264, 2.19, 7.772], [-2.528, 4.379, 7.772], [5.056, 0.0, 7.772], [7.585, 0.0, 7.021], [3.792, 2.19, 7.021], [0.0, 4.379, 7.021]]}}], "notes_on_the_results": {"notes": ["in the first cell, the atoms of the sheet's lowest plane lie from 1.70 to 2.25 Å over the contact's top plane, and the barriers are means over places that differ by up to 0.09 eV", "the sheet is bound by over 2 J/m², so mixed states probably fill its gap, and the barriers only say where the free sheet's edges would lie"]}, "run_times": ["starting structure from the learned potential PET-MAD, 2 runs (39 to 42 atoms): 51 s each on 16 vCPUs (AMD EPYC).", "r²SCAN+rVV10 relaxation in our DFT code, 2 runs (39 to 42 atoms): 138 to 372 s each on 16 vCPUs (AMD EPYC).", "r²SCAN+rVV10 single point in our DFT code, 2 runs (39 to 42 atoms): 146 to 172 s each on 16 vCPUs (AMD EPYC, Intel Xeon).", "r²SCAN+rVV10 single points on the whole and its two parts in our DFT code, 2 runs (39 to 42 atoms): 173 to 324 s each on 16 vCPUs (AMD EPYC, Intel Xeon)."]}